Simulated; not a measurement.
{"fragment": "CH3NH2", "formula": "CH5N", "face": "Mo(111)", "about": "Part of a network of reactions for the thermal atomic layer deposition of Mo on itself. The slab was cut from the crystal at rev-vdW-DF2's lattice (a = 3.149 Å), and is 9.7 Å thick, with its lowest 50% of atoms held. In rev-vdW-DF2 its surface energy is 8% above that of the lowest face that was tried, (110). In rev-vdW-DF2's tests of this slab with Cl, CO and an adatom, a finer k-mesh than the energies' moved an energy of adsorption by up to 0.03 eV (1.5%), a wider cell (where the site was the same) by 0.010 eV (0.6%), and more held layers by 0.06 eV (3.7%), where the percentages are of those energies' mean size.", "method": "Plane-wave PAW DFT. rev-vdW-DF2 made the structures and vibrations, from starts that learned potentials proposed, and r²SCAN+rVV10, optB88-vdW and RPBE are single points on those structures. optB88-vdW is close kin to rev-vdW-DF2, so their agreement shows little, and RPBE has no dispersion, so it binds large fragments too weakly. A star marks what is adsorbed. Each fragment is alone in its cell on a clean face, where a film that grows is crowded and rough. Energies are electronic, with no zero-point energy unless they say so. The slab is Mo84, with its lowest 42 atoms held, in a cell of 1.20 nm² by 27.5 Å, with a dipole correction. Its k-mesh is 2×2 shifted for structures and 3×3 shifted for energies, which are extrapolated from a Gaussian smearing of 0.2 eV. Each energy had a search for lower electronic states. rev-vdW-DF2's also tested for a magnet, and the other methods have spin only where it found one. Free molecules and solids were relaxed in rev-vdW-DF2 too, in cells and meshes of their own, and each method has one cutoff for them and the slab. Atoms count as bonded within 1.22 times the sum of their covalent radii plus 0.1 Å, and hollows of different stacking aren't told apart. Wavenumbers are with the slab held still, so by the reduced mass the stretch of a bond to one of its atoms is too low, by up to about half where that atom is much the lighter.", "search": "The learned potential PET-MAD relaxed 40 starts, which were made by docking it at random sites. It then tried 16 changes to the lowest. Another learned potential relaxed 96 more starts. DFT relaxed 5 of the proposed structures.", "known_errors": ["Against 9 binding energies of H, O and small molecules on Ru, Rh and Ir, derived from measurements, the mean absolute error was 0.33 eV (29% of the mean size) in rev-vdW-DF2, 0.49 (43%) in r²SCAN+rVV10, 0.33 (29%) in optB88-vdW and 0.29 (25%) in RPBE. In rev-vdW-DF2, all of them were too strong. RPBE's error is mostly that of NH₃ and two alkanes, which it binds too weakly or not at all. In rev-vdW-DF2, 7 differences between them of over 0.2 eV (0.61 on average) were 25% off, and 100% had the right sign. So rev-vdW-DF2 missed our pass mark (0.2 eV and 25%, with differences under 50% off and 85% right in sign). Trends between faces are barely tested. No measured case had a halogen, a precursor or a large ligand, or was on Mo or a compound.", "A random 75 early fragments were searched again, about three times as hard and from another seed. In rev-vdW-DF2 that found a state over 0.1 eV lower (3% of a mean formation energy) in 6 of them, by at most 0.8 eV. The larger ones among them had had about 50 to 65 starts on PET-MAD, where later ones have 112."], "adsorption_energy_eV": {"reaction": "CH3NH2(g) → CH3NH2*", "rev-vdW-DF2": -1.26, "r²SCAN+rVV10": -1.38, "optB88-vdW": -1.28, "RPBE": -0.72, "range": "0.66 eV, 57% of their mean size (0.12 eV without RPBE)", "signs": "agree"}, "formation_energy_eV": {"reaction": "CH4(g) + NH3(g) → CH3NH2* + H2(g)", "rev-vdW-DF2": -0.22, "r²SCAN+rVV10": -0.23, "optB88-vdW": -0.25, "RPBE": 0.44, "range": "0.69 eV, 242% of their mean size (0.03 eV without RPBE)", "signs": "differ, but only by RPBE's"}, "desorption": {"about": "Whole, by detailed balance with an ideal gas, assuming that every collision sticks with no barrier, on 15 sites a nm². It may react sooner. The adsorbate's atoms vibrate harmonically on a rigid slab, with imaginary modes and those under 50 cm⁻¹ raised to that, which understates the entropy of what is loosely bound.", "°C": [200, 300, 400], "rev-vdW-DF2_zero_point_change_on_adsorbing_eV": 0.07, "free_energy_of_adsorption_at_10_Pa_eV": {"rev-vdW-DF2": [-0.07, 0.16, 0.39], "r²SCAN+rVV10": [-0.19, 0.04, 0.27], "optB88-vdW": [-0.09, 0.14, 0.37], "RPBE": [0.47, 0.7, 0.93]}, "log10_rate_constant_per_s": {"rev-vdW-DF2": [3.4, 5.5, 7.0], "r²SCAN+rVV10": [2.1, 4.5, 6.1], "optB88-vdW": [3.2, 5.3, 6.8], "RPBE": [9.1, 10.3, 11.0], "range": [7.0, 5.8, 4.9], "range_without_RPBE": [1.3, 1.0, 0.9]}}, "in_rev-vdW-DF2": {"bonded": "N to 1 Mo", "bonds_to_the_slab_Å": {"N5–Mo(s)": [2.28]}, "own_bonds_Å": {"C1–H2": 1.1, "C1–H3": 1.1, "C1–H4": 1.1, "C1–N5": 1.48, "N5–H6": 1.03, "N5–H7": 1.03}, "bader_charge_e": 0.03, "bader_charges_e": {"C1": 0.3, "H2": 0.02, "H3": 0.01, "H4": 0.03, "N5": -1.06, "H6": 0.36, "H7": 0.37}, "work_function_eV": {"clean": 4.27, "with_it": 3.6}, "d_band_centre_of_the_bonded_atoms_when_clean_eV": -0.09, "largest_move_of_a_slab_atom_Å": 0.07, "wavenumbers_cm-1": "34 53 70 154 183 322 510 949 960 990 1167 1278 1403 1446 1451 1565 2940 3012 3035 3309 3387", "structure_Å": "C1 0.00 0.00 3.20; H2 1.07 -0.26 3.20; H3 -0.41 -0.09 4.21; H4 -0.10 1.04 2.85; N5 -0.71 -0.88 2.23; H6 -0.68 -1.86 2.54; H7 -1.70 -0.63 2.16; Mo(s) 0.00 -0.82 0.07"}, "run_times": ["a search for a fragment's poses with the learned potential PET-MAD (91 atoms): 159 s on 16 vCPUs (AMD EPYC).", "relaxations with a learned potential, and not DFT (91 atoms): 10 s on one shared H100.", "rev-vdW-DF2 relaxation of a slab, 6 runs (84 to 91 atoms): 71 to 671 s each on 16 vCPUs (AMD EPYC, Intel Xeon).", "rev-vdW-DF2 single point on a slab, with a search for lower electronic states, 2 runs (84 atoms): 73 to 595 s each on 16 vCPUs (AMD EPYC, Intel Xeon).", "r²SCAN+rVV10 single point on a slab, with a search for lower electronic states, 2 runs (84 to 91 atoms): 220 to 392 s each on 16 vCPUs (AMD EPYC).", "optB88-vdW single point on a slab, with a search for lower electronic states, 2 runs (84 to 91 atoms): 70 to 124 s each on 16 vCPUs (AMD EPYC, Intel Xeon).", "RPBE single point on a slab, with a search for lower electronic states, 2 runs (84 to 91 atoms): 80 to 93 s each on 16 vCPUs (AMD EPYC).", "a run of the DFT code that needed more memory (91 atoms): 1,062 s on 16 vCPUs (Intel Xeon).", "rev-vdW-DF2 single point on a slab, with a search for lower electronic states (91 atoms): 541 s on 32 vCPUs (Intel Xeon).", "rev-vdW-DF2 force constants of an adsorbate by finite differences in the DFT code, 2 runs (91 atoms): 851 to 1,250 s each on 16 vCPUs (AMD EPYC)."]}